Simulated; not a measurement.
{"formula": "FeNpBr6", "space_group": "P-31m", "property": "electric field gradients and quadrupole couplings", "method": {"name": "r²SCAN+U+rVV10 (U = 2.5 eV on Fe)", "program": "dft", "known_error": "In our tests on 74 crystals, none a known magnet or with a U, 83 quadrupole couplings lay typically 10% from the measured ones, but small ones can be far off, and in four salts with nearly degenerate d orbitals Fe's Mössbauer splittings were mostly 1.6 to 3 times too large."}, "notes": ["The gradients are for atoms at rest. Vzz is the tensor's principal value of largest size. A coupling is the size of eQVzz/h, for the isotope's tabulated quadrupole moment Q (Stone, IAEA, INDC(NDS)-0833, 2021).", "Spin–orbit coupling is left out, which can move the gradients at and beside Np. In our tests it moved some heavy elements' by next to nothing, and Bi's in Bi₂Se₃ by over half.", "The gradients are those of the magnetic state, whose order, uneven filling of the orbitals or slight distortion can give a site a gradient or an asymmetry that the structure's symmetry forbids. Where it makes a site's atoms differ, the largest is given. An NQR line leaves out the hyperfine field of that order, which would split it.", "The remaining notes are on the crystal's structure and ground state.", "A partly filled 5f shell has several states in r²SCAN, and a calculation can end in one that is up to 0.1 eV per atom above the lowest, with another gap and another ranking of the magnetic orders.", "The ground state's moments on neptunium are the spins alone, without the orbital moments that spin–orbit coupling brings. The real moments on neptunium, and their order, may be quite different, or they may vanish.", "r²SCAN puts the filled 5f levels of neptunium too high and the empty ones too low, so the real gap may be much wider than r²SCAN's, as it was by 1.5 to 2 eV in our tests of three dioxides.", "r²SCAN+U+rVV10 can choose the wrong magnetic order, or give one to a crystal that really has none."], "caution": "The crystal's structure or ground state is in some doubt; see the notes after the results.", "structure": {"cell": {"a": 6.672, "c": 6.571}, "sites": [["Fe", "1a", 0, 0, 0], ["Np", "1b", 0, 0, 0.5], ["Br", "6k", 0.321, 0, 0.2338]], "relaxed_in": "r²SCAN+U+rVV10 (U = 2.5 eV on Fe)", "starting_structure": "a calculated one from the Alexandria database"}, "values": {"sites": {"Fe": {"Vzz_1e21_V_per_m2": -18.7, "asymmetry": 0.0}, "Np": {"Vzz_1e21_V_per_m2": null}, "Br": {"Vzz_1e21_V_per_m2": -15.4, "asymmetry": 0.61, "Vzz_axis": "at right angles to c", "isotope": "79Br", "quadrupole_coupling_size_MHz": 115, "highest_NQR_line_MHz": 61.0}}}, "ground_state": {"method": "r²SCAN+U+rVV10", "program": "dft", "energy_above_hull_meV_per_atom": 0, "magnetic_order": "antiferromagnetic"}, "notes_on_the_results": {"notes": ["In 10²¹ V/m², Vzz comes out as −20.0 (asymmetry 0.00) at Np. That isn't given as a value, since the f shell may be partly filled, and this calculation can't be relied on for which of its orbitals are filled.", "By Löwdin's projections, Br's p orbital along the axis of Vzz holds 1.86 electrons, and the two across it 1.73 each on average. These counts move charge from anions to cations, so they compare only between sites with like neighbours, and to about 0.03 electron. In our tests an imbalance of under 0.2 electron followed the gradient poorly.", "The remaining notes are on the crystal's structure and ground state.", "The crystal's relaxation began in space group C2/m with 8 atoms in the primitive cell, and ended within 0.03 Å of the higher symmetry of space group P-31m.", "The electrons with a U may settle in several states, and this is the lowest that a search found in this cell."]}, "run_times": {"this_property": ["r²SCAN+U+rVV10 single point with electric field gradients (16 atoms, 96 k-points, spin-polarised): 7.3 min on 16 vCPUs (Intel Xeon).", "r²SCAN+U+rVV10 single point (16 atoms, 96 k-points, spin-polarised): 7.0 min on 16 vCPUs (Intel Xeon).", "Together these used 3.8 vCPU-hours."]}}